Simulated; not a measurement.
{"formula": "Rb2Nd2PaS6", "space_group": "C2/m", "property": "effective masses", "method": {"name": "r²SCAN+rVV10 without spin–orbit coupling or phonons, as the bare bands' conductivity masses, averaged over each edge's carriers at 300 K", "program": "Our DFT code and BoltzTraP2 26.3.1", "known_error": "We have no test on magnets or on bands as narrow as its holes', whose masses depend strongly on the functional, and whose real carriers often hop as small polarons."}, "notes": ["A carrier's mass is the harmonic mean over directions.", "The distance to the next band is the least at one k-point, among the states within 0.1 eV of the edge.", "A density-of-states mass is that of one band with both spins which would hold as many carriers.", "Real 4f levels, which are left out, can lie within the gap, and then take the place of a band edge.", "The moments are held in their order, which a real crystal may have lost at 300 K. Another order, even of nearly the same energy, can halve or double a heavy mass.", "Values are capped at 50 mₑ. A heavier mass is only rough, and the interpolation's noise can make it far too light.", "In reality an actinide's 5f bands are much changed by spin–orbit coupling and by correlation, which are left out, so the figures for any edge that is made of them are only a rough guide.", "Coordinates of k are in the reciprocal axes of the conventional cell.", "The remaining notes are on the crystal's structure and ground state.", "Few compounds of Pa have been made, so a missing competing phase is likelier than usual.", "Nd is calculated as trivalent, with its 4f electrons held in the core, so their moment and levels are left out. Its PAW file is pslibrary's, regenerated with an added f projector that was set by agreement with VASP.", "A partly filled 5f shell has several states in r²SCAN, and a calculation can end in one that is up to 0.1 eV per atom above the lowest, with another gap and another ranking of the magnetic orders.", "r²SCAN puts the filled 5f levels of protactinium too high and the empty ones too low, so the real gap may be much wider than r²SCAN's.", "The ground state's values with spin–orbit coupling are our DFT code's without it, plus the changes that VASP finds in r²SCAN, since our DFT code can't add it with our PAW files that hold 4f electrons in the core.", "r²SCAN+rVV10 can choose the wrong magnetic order, or give one to a crystal that really has none."], "caution": "Some of these results are doubtful; see the notes after them.", "structure": {"cell": {"a": 7.174, "b": 12.367, "c": 8.104, "beta": 107.41}, "sites": [["Rb", "4g", 0, 0.1697, 0], ["Nd", "4h", 0, 0.3342, 0.5], ["Pa", "2c", 0, 0, 0.5], ["S", "4i", 0.2543, 0, 0.3069], ["S", "8j", 0.2255, 0.1621, 0.693]], "relaxed_in": "r²SCAN+rVV10", "starting_structure": "a calculated one from the Alexandria database"}, "values": {"electron_mass_mₑ": 1.3, "electron_masses_by_direction_mₑ": {"at 18° from [101]": 1.1, "along b": 1.3, "at 11° from [10−1]": 1.6}, "electron_density_of_states_mass_mₑ": 1.0, "effective_density_of_conduction_states_at_300_K_per_cm3": 2.6e+19, "conduction_bottom_at": "zone-boundary point k = (0, 1, 0)", "distance_to_the_next_conduction_band_of_its_spin_eV": 0.06, "distance_to_the_conduction_bottom_of_the_other_spin_eV": 0.08, "hole_mass_mₑ": 28, "hole_masses_by_direction_mₑ": {"along a": 16, "along b": 23, "normal to the ab plane": "over 50"}, "hole_density_of_states_mass_mₑ": 8.6, "effective_density_of_valence_states_at_300_K_per_cm3": 6.3e+20, "valence_top_at": "Γ", "distance_to_the_next_valence_band_of_its_spin_eV": 2.22, "distance_to_the_valence_top_of_the_other_spin_eV": 2.28}, "ground_state": {"method": "r²SCAN+rVV10", "program": "our DFT code", "energy_above_hull_meV_per_atom": 27, "magnetic_order_without_4f_moments": "ferromagnetic", "kind_of_order_is_decided_in_this_method": false}, "notes_on_the_results": {"notes": ["Holes, whose edge lies at Γ: 16.2 mₑ along a, 23.4 along b and 270 normal to the ab plane, with a harmonic mean of 27.7. Their density-of-states mass, that of one band with both spins which would hold as many carriers as all their valleys do, is 8.59 mₑ. At the edge's own wavevector, the next band of its spin lies 2.44 eV lower. Among the states within 0.1 eV of the edge, that vertical distance falls to about 2.22 eV. The other spin's edge lies about 2.28 eV lower.", "HSE06 puts the valence top at zone-boundary point k = (0, 1, 0), so the holes' masses may differ from these.", "The gap of these bands, 0.57 eV, is well under HSE06's, 1.87, so their edges may be other states than the real ones, or have other shapes.", "The remaining notes are on the crystal's structure and ground state.", "The ground state's moments on protactinium are the spins alone, without the orbital moments that spin–orbit coupling brings. The real moments on protactinium, and their order, may be quite different, or they may vanish.", "The magnetic order is undecided, since the lowest states are too close to rank with confidence.", "The ground state's band edges weren't searched for again with spin–orbit coupling, so its gap with that may be too wide."]}, "run_times": {"this_property": ["Our DFT code, r²SCAN+rVV10 single point with band energies, 5 runs (11 atoms, 108 k-points, spin-polarised): from 31 s (bands at 258 k-points) to 54 s (bands at 55 k-points) on 16 vCPUs (Intel Xeon), summing to 3.7 min.", "BoltzTraP2, band interpolation and Boltzmann transport (11 atoms, 9 bands, 567 irreducible k-points): 8 s on 4 vCPUs (AMD EPYC).", "Together these used 60 vCPU-minutes."]}}